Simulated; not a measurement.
{"formula": "Cs2UTe3", "space_group": "C2/m", "property": "magnetic ground state among collinear orders", "method": {"name": "r²SCAN+rVV10", "program": "dft", "known_error": "On compounds of Ce, Yb and the actinides in our tests, it told rightly whether a magnet has a net moment or is an antiferromagnet in 29 of 41, and gave moments to 30 of 43 that have no magnetic order. Its competing phases and elements may have used any of our builds. Put on one zero, their energies agreed within 0.13 meV per atom in nine of ten, but about one magnetic run in fifty ended in another state."}, "notes": ["The moments are spins alone, and a site's is that within a sphere whose radius is about 0.4 of its atom's shortest bond.", "The values with spin–orbit coupling rest on a further run, with no atom moved and the spins started along c. All the others leave it out. A small change in an actinide's spin doesn't show that the coupling matters little.", "A partly filled 5f shell has several states in r²SCAN, and a calculation can end in one that is up to 0.1 eV per atom above the lowest, with another gap and another ranking of the magnetic orders.", "The moments on uranium are the spins alone, without the orbital moment, which opposes the spin and is usually as large or larger. The real moments on uranium, and their order, may be quite different, or they may vanish.", "This is the lowest state found from 11 collinear starts.", "The ground state's two gaps alone don't show whether spin–orbit coupling has inverted the bands.", "With moments on an open 5f shell, the gap in r²SCAN+rVV10 was typically one to two thirds of HSE06's in our tests, both without spin–orbit coupling, which may narrow them.", "With spin–orbit coupling a gap in r²SCAN+rVV10 is usually too narrow, unless the bands are inverted, so it needn't be nearer the real one than the gap without."], "structure": {"cell": {"a": 8.277, "b": 14.264, "c": 9.306, "beta": 107.4}, "sites": [["Cs", "2a", 0, 0, 0], ["Cs", "2d", 0, 0.5, 0.5], ["Cs", "4g", 0, 0.3543, 0], ["U", "4h", 0, 0.1687, 0.5], ["Te", "4i", 0.1786, 0, 0.6934], ["Te", "8j", 0.2355, 0.1946, 0.2967]], "relaxed_in": "r²SCAN+rVV10", "starting_structure": "a calculated one, made by putting other elements into a structure from the Materials Project or the Crystallography Open Database and relaxing it with the learned potential PET-OMat"}, "values": {"magnetic_order": "antiferromagnetic", "kind_of_order_is_decided_in_this_method": true, "net_moment_μB_per_formula_unit": 0.0, "site_moments_μB": {"U": [2.18, -2.18]}, "with_spin_orbit": {"sizes_of_spin_moments_μB": {"U": 2.05}}, "without_it_on_the_same_k_points": {"sizes_of_spin_moments_μB": {"U": 2.18}}, "list_of_orders": null}, "ground_state": {"method": "r²SCAN+rVV10", "program": "dft", "energy_above_hull_meV_per_atom": 31}, "notes_on_the_results": {"notes": ["The crystal lies 31 meV per atom above another structure of this formula, one built by analogy with a form of Rb₂ZrTe₃, in space group P2_1/c.", "Spins are opposed in all of the U–U pairs at 4.74 Å and in all at 4.81 Å. The spins form alternating (110) layers, 2.3 to 4.6 Å apart.", "The runs that ranked the magnetic orders may have filled the f orbitals differently, so their differences in energy aren't given.", "A run with spin–orbit coupling can settle in several states, so it was started both afresh and from the saved density of a run without the coupling. The start from the density gives the values with the coupling, since it ended 44 meV per uranium atom below the fresh start, which had a gap of 0.50 eV. These starts can't rule out a still lower state. Each run that read the density was on the DFT code, and its time includes a repeat of the run that saved it."]}}